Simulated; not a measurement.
{"formula": "Hf4Mn3Co", "space_group": "P2/m", "property": "electric field gradients and quadrupole couplings", "method": {"name": "r²SCAN", "program": "dft", "known_error": "In our tests on 74 crystals, none a known magnet or with a U, 83 quadrupole couplings lay typically 10% from the measured ones, but small ones can be far off, and in four salts with nearly degenerate d orbitals Fe's Mössbauer splittings were mostly 1.6 to 3 times too large."}, "notes": ["The gradients are for atoms at rest. Vzz is the tensor's principal value of largest size. A coupling is the size of eQVzz/h, for the isotope's tabulated quadrupole moment Q (Stone, IAEA, INDC(NDS)-0833, 2021). A site's number counts its element's sites in the structure's order.", "Spin–orbit coupling is left out, which can move the gradients at and beside Hf. In our tests it moved some heavy elements' by next to nothing, and Bi's in Bi₂Se₃ by over half.", "The gradients are those of the magnetic state, whose order, uneven filling of the orbitals or slight distortion can give a site a gradient or an asymmetry that the structure's symmetry forbids. Where it makes a site's atoms differ, the largest is given. An NQR line leaves out the hyperfine field of that order, which would split it.", "The remaining notes are on the crystal's structure and ground state.", "r²SCAN puts the magnetic metals Cr, Fe and Co too low in energy beside many of their compounds, so one that has been made can seem unstable, most of all where that element is among its competing phases.", "r²SCAN can give a metal moments that are too large, or that the real one lacks, and can choose the wrong order.", "r²SCAN's large moments on Mn made several metals' volumes over 5% too large in our tests."], "caution": "Some of these results are doubtful; see the notes after them.", "structure": {"cell": {"a": 4.752, "b": 3.116, "c": 9.403, "beta": 96.22}, "sites": [["Hf", "1a", 0, 0, 0], ["Hf", "1c", 0, 0, 0.5], ["Hf", "2m", 0.4595, 0, 0.2617], ["Mn", "1e", 0.5, 0.5, 0], ["Mn", "2n", 0.0715, 0.5, 0.7599], ["Co", "1h", 0.5, 0.5, 0.5]], "relaxed_in": "r²SCAN", "starting_structure": "a calculated one from the Alexandria database"}, "values": {"sites": {"Hf1": {"Vzz_1e21_V_per_m2": 7.72, "asymmetry": 0.08, "isotope": "177Hf", "quadrupole_coupling_size_MHz": 629, "highest_NQR_line_MHz": 135}, "Hf2": {"Vzz_1e21_V_per_m2": 8.57, "asymmetry": 0.84, "isotope": "177Hf", "quadrupole_coupling_size_MHz": 698, "highest_NQR_line_MHz": 138}, "Hf3": {"Vzz_1e21_V_per_m2": -4.06, "asymmetry": 0.25, "isotope": "177Hf", "quadrupole_coupling_size_MHz": 331, "highest_NQR_line_MHz": 70.4}, "Mn1": {"Vzz_1e21_V_per_m2": 1.36, "asymmetry": 0.88, "isotope": "55Mn", "quadrupole_coupling_size_MHz": 10.8, "highest_NQR_line_MHz": 2.92}, "Mn2": {"Vzz_1e21_V_per_m2": -1.22, "asymmetry": 0.42, "isotope": "55Mn", "quadrupole_coupling_size_MHz": 9.74, "highest_NQR_line_MHz": 2.83}, "Co": {"Vzz_1e21_V_per_m2": 1.65, "asymmetry": 0.39, "Vzz_axis": "at 56° to its shortest bond (to Hf)", "isotope": "59Co", "quadrupole_coupling_size_MHz": 16.7, "highest_NQR_line_MHz": 3.53}}}, "ground_state": {"method": "r²SCAN", "program": "dft", "energy_above_hull_meV_per_atom": 111, "magnetic_order": "antiferromagnetic", "kind_of_order_is_decided_in_this_method": false}, "notes_on_the_results": {"notes": ["By Löwdin's projections, Co's d orbitals hold 7.78 electrons, and dxy + dx²−y² − (dxz + dyz)/2 − dz² is +0.01, with z along the axis of Vzz. These counts move charge from anions to cations, so they compare only between sites with like neighbours, and to about 0.03 electron. A positive imbalance makes Vzz more positive, but uneven p orbitals, which aren't counted, often outweigh it.", "At Hf1, Hf2, Hf3, Mn1 and Mn2, a coarser mesh of k-points may change the gradient by up to a quarter, or by 0.04 × 10²¹ V/m² where it is small.", "Where the asymmetry is near 1, Vzz's sign and axis say little.", "The remaining notes are on the crystal's structure and ground state.", "The crystal's relaxation began in space group Pmmm with 8 atoms in the primitive cell, and didn't keep that symmetry.", "The magnetic order is undecided, since the lowest states are too close to rank with confidence.", "Against the structure on which the magnetic orders were first compared, the lowest one's relaxation strains the crystal by up to 7.7% and shifts atoms by up to 0.33 Å."]}, "run_times": {"this_property": ["r²SCAN single point with electric field gradients, 2 runs (16 atoms, spin-polarised): 2.5 min (336 k-points) and 6.3 min (650 k-points) on 16 vCPUs.", "r²SCAN single point (16 atoms, 320 k-points, spin-polarised): 3.0 min on 16 vCPUs (AMD EPYC).", "Together these used 3.1 vCPU-hours."]}}